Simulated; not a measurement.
{"formula": "Ca2Au3Si", "space_group": "Pmm2", "property": "orbital make-up of the electronic states", "method": {"name": "r²SCAN, with Löwdin's projections of the states", "program": "our DFT code", "known_error": "In our tests on 61 crystals, our DFT code and VASP agreed within 0.05 eV on a centre and 1 point on a share nine times in ten, but another choice of orbitals often changes a share by 10 to 60% of itself, and typically moves a centre by 0.1 eV, or by 0.3 for an early metal's d and 0.7 for a metal's p."}, "notes": ["Our DFT code projects the states on free atoms' orbitals, made orthogonal by Löwdin's method, and our own script averages over energy, so counts and shares are approximate.", "A shell's centre is the mean energy of the middle 80% of its filled states, over all its element's atoms, and its marks are the means around their 10% and 90% points. Its count includes its share of the bonds, so a formally empty shell has one too.", "Energies are from the Fermi level, and states are counted down to −12 eV, or −17 for Si 3p. A shell may have gaps between its marks, so its centre is a mean and needn't be a level. Weight in a distant band can pull a mark far out, and the centre too.", "Densities of states are of both spins, and are converged to about 5%, except beside narrow peaks and in dips. Those at the Fermi level are averaged over about 0.1 eV, so beside a steep edge they take in its tail.", "The empty d shell of Ca is projected on for the shares, and not for the counts.", "The d shell of Ca is wide enough to take in part of the neighbours' states, so its weight at the Fermi level can be too high.", "These states are calculated without spin–orbit coupling, which would split Au 5d.", "The remaining notes are on the crystal's structure and ground state.", "The crystal lies 33 meV per atom above another structure of this formula, one built by analogy with a form of Ca₂Au₃Zn, in space group Cm."], "caution": "Some of these results are doubtful; see the notes after them.", "values": {"filled_shells": {"Au 5d": {"electrons_per_atom": 9.8, "centre_eV": -4.81, "lower_mark_eV": -6.0, "upper_mark_eV": -3.4}, "Si 3p": {"electrons_per_atom": 3.5, "centre_eV": -2.88, "lower_mark_eV": -6.3, "upper_mark_eV": -0.5}}, "states_at_the_fermi_level_per_eV_per_atom": 0.35, "mean_states_per_eV_per_atom_in_ranges_from_the_fermi_level": {"−1.5 to 0 eV": 0.36, "−0.3 to 0 eV": 0.34, "0 to 0.3 eV": 0.35, "0 to 1.5 eV": 0.4}, "shares_at_the_fermi_level_percent": {"Ca 3d": 26, "Si 3p": 23, "Au 5d": 8, "the rest": 43}, "states_at_the_fermi_level_per_eV_per_atom_of_its_element": {"Ca 3d": 0.27, "Au 5d": 0.058, "Si 3p": 0.5}}, "structure": {"cell": {"a": 3.692, "b": 4.506, "c": 7.844}, "sites": [["Ca", "1a", 0, 0, 0], ["Ca", "1b", 0, 0.5, 0.4811], ["Au", "1c", 0.5, 0, 0.3309], ["Au", "1c", 0.5, 0, 0.6859], ["Au", "1d", 0.5, 0.5, 0.1255], ["Si", "1d", 0.5, 0.5, 0.8105]], "relaxed_in": "r²SCAN", "starting_structure": "a calculated one from the Alexandria database"}, "ground_state": {"method": "r²SCAN", "program": "our DFT code", "energy_above_hull_meV_per_atom": 33, "magnetic_order": "none"}, "notes_on_the_results": {"notes": ["Within 1.5 eV of the Fermi level the density of states, per eV and atom and averaged over about 0.1 eV, is highest (0.53) at the upper end of that range. Within 1.5 eV of the Fermi level it is lowest (0.27) at the lower end of that range.", "The rest of the states lies in shells that aren't named, such as most elements' outer s, or in no orbital, as between the atoms. At the Fermi level it is so large that the named shells are a poor description. Most metals' empty p shells aren't projected on, so their neighbours' counts and shares take in part of that weight."]}, "run_times": {"this_property": ["Our DFT code, r²SCAN single point with density of states, 2 runs (6 atoms, 400 k-points, 2,430-point k-mesh for the density of states): 25 to 27 s each on 16 vCPUs (AMD EPYC).", "Of these, the runs added for the analysis of the shells (methods run: r²SCAN) used 6.7 vCPU-minutes.", "Of these, the runs added for the analysis of the Fermi level (methods run: r²SCAN) used 7.2 vCPU-minutes.", "A calculation may also rest on runs that weren't added for it."]}}